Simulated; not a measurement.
{"formula": "C8H8O6Zn", "space_group": "C2/c", "property": "relaxed structure and formation energy", "method": {"name": "r²SCAN+rVV10", "program": "dft", "known_error": "On molecular and organic crystals with hydrogen in our tests, none with a Hubbard U, it put 14 formation energies 0.1 eV per atom below their measured enthalpies, and made volumes 5% too small, on average. Its competing phases and elements may have used one too. Put on one zero, their energies agreed within 0.13 meV per atom in nine of ten, but about one magnetic run in fifty ended in another state."}, "notes": ["The hull is built from a list of measured and predicted phases of these elements, in the same method. Most of those were relaxed by a learned potential and then loosely by DFT, which in a few left the potential's cell as it was.", "The formation energy leaves out zero-point energy, which matters with so much hydrogen.", "An organic compound can lie far above the hull and still keep, since its bonds change only over high barriers.", "The groups are judged by their atoms' distances, and leave out bonds to metals.", "A label such as H1 counts that element's sites, in the structure's order.", "The formation energy is relative to hcp Zn, H₂ molecules, graphite and O₂ molecules.", "Our list of phases has no other structure of this formula, so none was compared.", "The gap in r²SCAN+rVV10 is typically 20 to 30% too narrow, by our tests."], "values": {"formation_energy_eV_per_atom": -0.681, "energy_above_hull_meV_per_atom": 126, "cohesive_energy_eV_per_atom": 4.99, "band_gap_eV": 3.7, "gap_is_direct": true, "least_direct_gap_eV": 3.7, "density_g_per_cm3": 2.09, "volume_Å3_per_atom": 9.18, "magnetic_order": "none", "covalent_groups_of_non_metals_per_formula_unit": {"H2O": 2, "C8H4O4": 1}, "dimensions_of_bonding": 1, "is_polar": false, "nearest_neighbours_Å": {"H–O": 0.98, "H–C": 1.08, "C–O": 1.25, "C–C": 1.38, "Zn–O": 1.97}, "neighbours": {"Zn": "6 O (2 at 1.97, 2 at 1.99 and 2 at 2.57 Å)", "H1": "1 O at 1.00 Å, facing 1 O at 1.63 Å (O–H···O 179°)", "H2": "1 O at 0.98 Å, facing 1 O at 1.77 Å (O–H···O 168°)", "H3 and H4": "1 C at 1.08 Å", "C1": "2 O at 1.25 and 1.29 Å (121° apart) and 1 C at 1.48 Å", "C2 and C4": "1 H at 1.08 Å and 2 C at 1.38 to 1.40 Å (C–C–C 120°)", "C3": "3 C (2 at 1.40 and 1 at 1.48 Å)", "O1": "2 H at 0.98 and 1.00 Å (110° apart) and 1 Zn at 1.97 Å", "O2": "1 C at 1.25 Å and 1 Zn at 2.57 Å (C–O–Zn 79°)", "O3": "1 C at 1.29 Å and 1 Zn at 1.99 Å (C–O–Zn 104°)"}, "shortest_distances_of_other_pairs_Å": {"Zn–C": 2.63}, "lowest_mixture_of_other_formulas": [{"formula": "H2O", "space_group": "R-3", "share_of_atoms": 0.457, "formation_energy_eV_per_atom": -1.067, "structure_is_from": "the Materials Project"}, {"formula": "C", "share_of_atoms": 0.326}, {"formula": "Zn7(CO3)2(OH)10", "space_group": "C2/c", "share_of_atoms": 0.152, "formation_energy_eV_per_atom": -1.403, "structure_is_from": "the Materials Project"}, {"formula": "ZnCO3", "space_group": "R-3c", "share_of_atoms": 0.065, "formation_energy_eV_per_atom": -1.623, "structure_is_from": "the Materials Project"}], "energy_above_that_mixture_meV_per_atom": 126}, "measured": ["Measured at 100 K: a = 14.950 Å, b = 5.003 Å, c = 12.162 Å and β = 103.65° (Guilera and Steed, Chemical Communications, 1999; COD 7115213). The relaxed volume is 4.4% smaller. In the measured cell, the relaxed fractional coordinates put every atom but H within 0.11 Å of its measured place, and every H within 0.36 Å. A measured place of H is often rough, above all where it was found with X-rays, which hardly see H and put it too near the atom that it is bonded to.", "Measured: volume 9.61 Å³/atom (100 K, diffraction)."], "structure": {"cell": {"a": 14.663, "b": 4.924, "c": 12.029, "beta": 103.43}, "sites": [["Zn", "4e", 0, 0.0371, 0.25], ["H", "8f", 0.0578, 0.2427, 0.5846], ["H", "8f", 0.0807, 0.4061, 0.7047], ["H", "8f", 0.1103, 0.3222, 0.0785], ["H", "8f", 0.2323, -0.0036, 0.1718], ["C", "8f", 0.1105, 0.3597, 0.3955], ["C", "8f", 0.1726, 0.2951, 0.0462], ["C", "8f", 0.1822, 0.4376, 0.9492], ["C", "8f", 0.2403, 0.1093, 0.0973], ["O", "8f", 0.0575, 0.2349, 0.6672], ["O", "8f", 0.0562, 0.2512, 0.4485], ["O", "8f", 0.1059, 0.2991, 0.2903]], "relaxed_in": "r²SCAN+rVV10", "before_relaxation": {"source": "a measured one from the Crystallography Open Database", "space_group": "C2/c", "cell": {"a": 14.95, "b": 5.003, "c": 12.162, "beta": 103.65}, "sites": [["Zn", "4e", 0, 0.0565, 0.25], ["H", "8f", 0.06, 0.216, 0.607], ["H", "8f", 0.071, 0.341, 0.698], ["H", "8f", 0.1252, 0.3432, 0.08], ["H", "8f", 0.2371, 0.0334, 0.1668], ["C", "8f", 0.1121, 0.3646, 0.3942], ["C", "8f", 0.1758, 0.3056, 0.0478], ["C", "8f", 0.1835, 0.4356, 0.949], ["C", "8f", 0.2422, 0.1209, 0.0992], ["O", "8f", 0.053, 0.2193, 0.6665], ["O", "8f", 0.0604, 0.2518, 0.4473], ["O", "8f", 0.1055, 0.3143, 0.2883]]}}, "notes_on_the_results": {"notes": ["DFT reaches this structure both by itself and after a learned potential has taken the relaxation's first steps. No distortion of lower symmetry was looked for, except any that an order of spins or orbitals brings, so the crystal may be unstable against one.", "The strongest bonds, judged by their lengths, form chains, and the shortest contact between those is H–O at 1.63 Å. Between atoms other than H it is O–O at 2.63 Å.", "No moments survive from a start with parallel spins.", "The band gap is direct, at the zone-boundary point k = (0.5, 0.5, −0.5). Here k is in the reciprocal axes of the conventional cell."]}, "run_times": {"relaxation_and_ground_state": ["The learned potential PET-MAD, first guess at the structure, which DFT may not use (46 atoms): 14 s on 4 vCPUs (AMD EPYC).", "r²SCAN+rVV10 single point, 2 runs (46 atoms, 24 k-points, spin-polarised): 11 to 13 s each on 16 vCPUs (AMD EPYC).", "r²SCAN+rVV10 relaxation, 3 runs (46 atoms): from 14 s (108 k-points, 2 steps) to 24 s (24 k-points, 14 steps) on 16 vCPUs (AMD EPYC), summing to 57 s.", "r²SCAN+rVV10 single point with band energies, 2 runs (46 atoms, 24 k-points): 8 s (bands at 24 k-points) and 14 s (bands at 63 k-points) on 16 vCPUs (AMD EPYC).", "Together these used 28 vCPU-minutes."]}}